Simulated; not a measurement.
{"material": "amorphous SiO₂/largely crystalline HfO₂ with an oxide layer of 50% C and 50% Gd", "family": "dipole layers between amorphous silica and largely crystalline hafnia", "design": {"dopant": "Gd", "codopant": "C", "share": 50}, "added_cations_1e14_per_cm2": {"C": 3.63, "Gd": 3.63}, "method": "Learned potentials made this structure. NEP89 quenched the two films, and PET-MAD relaxed them, and then, with every mass set to 25 u, melted the middle of the stack at 5000 K, held it at 3200 K for 4.5 ps, cooled it to 1400 K in 9 ps and then to 100 K, and relaxed it. r²SCAN in VASP at 420 eV (PAW, Γ point, dipole correction) then relaxed it for up to 12 steps, towards 0.12 eV/Å. Atoms tagged 0 stayed where the potentials put them, and those tagged 2 moved as one body. A threshold shift is the vacuum step of a blank, which is the same stack with a layer of HfO₂, less this stack's. The learned potential is poor for open 4f shells, so it melted Y in place of Gd, and only the DFT relaxation tells the two apart. There Gd is trivalent, with its 4f electrons held in the core, so their levels are left out of the gap. In trials with C alone, no chain of bonds joined the silica to the hafnia in 12 of 16 cells. The shift of such a cell is that of two separate faces with the oxide between them, and not of a bonded gate stack. About half of the carbon was free CO₂. Our DFT code has no PAW file of Eu, Gd or Yb with 4f in the core, so VASP calculated these cells. The undoped ones are our DFT code's.", "check_against_measurements": "This method missed its check: for six elements, differences between mean shifts were 0.32 V off, where 0.25 was allowed and predicting no change gives 0.44. That supports a large change's direction, and not its size. The other quantities are unchecked. No measured shift was compared for C. Measured with Gd alone, in other stacks: about −0.35 V from a cap of unknown dose, though +0.11 V without the gate's silicon overlayer (Caraveo-Frescas et al., Applied Physics Letters, 2012).", "limits": "There is no silicon channel, gate metal or fixed charge, and the layer was put at the interface by hand. The potentials have no explicit long-range electrostatics. PET-MAD's energies favour large dipoles more than r²SCAN's do, so it probably exaggerates differences between layers. The slab's free faces can set its gap. The melt's height is fixed by an assumed volume for each oxide, which the added thickness mostly repeats.", "note": "This is one small glass. Its step scatters from glass to glass by 0.6 to 1.2 V, depending on the layer, so only the mean of many is a prediction. A state's shares are of its weight inside VASP's PAW spheres, and another division would give other shares.", "zero_of_the_shifts": "The blank only adds HfO₂ to HfO₂, which should shift nothing, yet its vacuum step lies 0.26 ± 0.05 V from that of the stack with no layer, for an unknown cause. So the zero of these shifts is unsure by about that much, and those from the blank were mostly more negative than the measured ones.", "threshold_shift_of_all_cells_V": {"mean": -0.53, "standard_error": 0.09, "cells": 125, "mean_from_the_stack_with_no_layer": -0.276}, "r2SCAN": {"vacuum_step_hafnia_less_silica_eV": -1.077, "slab_gap_eV": 4.134, "highest_filled_state_shares": {"O": 0.94, "Si": 0.0, "Hf": 0.06, "Gd": 0.0, "C": 0.0}, "lowest_empty_state_shares": {"O": 0.18, "Si": 0.0, "Hf": 0.78, "Gd": 0.03, "C": 0.01}, "threshold_shift_V": -0.337, "largest_force_left_eV_per_angstrom": 0.645, "dopants": {"C": {"effective_coordination_number": 2.5, "oxygen_bond_angstrom": 1.23, "share_of_its_oxygens_on_Si": 0.0, "share_of_its_oxygens_on_Hf": 0.3}, "Gd": {"effective_coordination_number": 4.95, "oxygen_bond_angstrom": 2.275, "share_of_its_oxygens_on_Si": 0.21, "share_of_its_oxygens_on_Hf": 0.68}}, "Si_O_Si_bridges": 46, "oxygens_on_one_Si": 4, "O_O_bonds": 0}, "structure_from_the_learned_potentials": {"cell_angstrom": [10.5, 10.5, 30.0], "elements": "O O O O O Si Si O Si Si Si O Si Si O O O Si O Si Si O O Si Si Si O O O O O Si O O O O O O O O Si O O O Si O O O O O O O O Si O O O Si Si O Si Si Si O Si O Si O O O O O Hf O O O Hf O Hf O O O O O O O Hf O O O Hf Hf O O O O Hf O O O O O O Hf Hf O Hf O Hf O O Hf O O Hf Hf O O Hf O Hf O Hf O Hf O Hf O O Hf O Hf O O Hf O O O O O O O Hf Hf Gd O C O Gd Gd O O O O O O O O O C C O O O C Gd", "tags": "1010110000001111001011010011000100110011101000010101110010110100101101102112222212121122122122212121111111122221112221122112111222121212212112111111111111111111111111", "positions_angstrom": [[9.966, 7.352, 10.838], [6.463, 9.793, 5.351], [8.355, 5.832, 12.304], [7.145, 3.904, 5.732], [5.827, 4.741, 11.914], [9.388, 0.747, 9.139], [5.062, 9.721, 6.189], [4.737, 3.018, 6.275], [2.286, 0.317, 6.269], [1.471, 7.931, 7.538], [6.609, 5.971, 8.624], [3.157, 4.156, 8.005], [2.127, 5.45, 11.904], [9.681, 5.83, 11.383], [1.271, 8.134, 9.128], [5.048, 3.421, 13.996], [5.326, 6.929, 8.25], [5.747, 4.28, 6.467], [2.477, 6.871, 12.57], [3.699, 2.698, 7.465], [0.367, 8.631, 10.365], [0.38, 2.14, 17.252], [3.79, 0.089, 5.633], [4.68, 3.789, 12.496], [8.681, 3.822, 6.3], [6.807, 9.943, 8.618], [9.998, 9.955, 9.942], [3.98, 8.413, 11.152], [4.597, 8.189, 6.08], [6.177, 4.528, 8.018], [0.676, 4.201, 8.644], [3.882, 1.92, 10.178], [8.748, 3.639, 7.92], [8.982, 10.395, 5.412], [0.522, 5.249, 12.129], [6.824, 6.257, 10.204], [1.889, 9.407, 6.98], [8.011, 6.479, 7.904], [9.783, 2.17, 9.842], [7.759, 0.68, 9.108], [2.155, 4.131, 9.278], [4.516, 2.015, 8.684], [8.148, 7.012, 16.16], [9.978, 0.842, 7.628], [9.97, 1.032, 6.012], [5.452, 10.163, 7.728], [8.366, 7.775, 5.589], [2.436, 2.71, 10.07], [2.732, 6.909, 7.286], [1.377, 9.04, 11.585], [0.962, 0.732, 5.405], [3.219, 9.254, 13.529], [3.874, 0.331, 10.451], [2.745, 8.407, 12.205], [9.45, 2.54, 5.653], [2.49, 1.681, 7.142], [6.229, 7.077, 12.927], [7.912, 9.303, 5.93], [4.93, 9.714, 10.993], [6.195, 9.388, 10.028], [9.066, 6.73, 6.644], [6.782, 6.04, 11.834], [4.341, 6.862, 6.94], [4.889, 5.607, 6.035], [4.644, 9.974, 13.903], [9.337, 5.275, 5.962], [9.742, 3.663, 9.177], [5.404, 10.199, 12.486], [0.046, 7.358, 6.974], [2.389, 5.373, 10.29], [9.272, 4.766, 10.232], [7.828, 9.237, 7.564], [9.562, 9.417, 23.109], [9.268, 8.064, 18.835], [3.864, 2.498, 20.8], [0.175, 0.667, 22.829], [6.894, 7.666, 24.2], [5.743, 2.417, 24.639], [4.303, 2.415, 23.119], [2.934, 9.408, 24.582], [3.973, 6.633, 15.314], [0.49, 5.917, 24.645], [9.478, 5.964, 20.994], [5.743, 5.92, 24.639], [0.992, 3.677, 20.084], [9.161, 2.316, 20.956], [6.895, 4.168, 24.205], [2.933, 5.912, 24.593], [4.131, 9.307, 20.94], [0.176, 4.165, 22.832], [9.56, 2.417, 23.112], [3.033, 7.618, 20.54], [2.897, 0.665, 22.634], [5.423, 4.165, 22.823], [2.934, 2.407, 24.598], [4.322, 0.169, 18.082], [9.561, 5.917, 23.108], [2.161, 6.026, 19.547], [0.491, 2.414, 24.649], [9.834, 5.348, 18.326], [7.012, 9.203, 20.459], [7.124, 6.222, 19.49], [8.19, 3.415, 18.677], [4.543, 2.05, 18.943], [8.096, 5.3, 17.279], [8.484, 3.791, 16.107], [5.729, 0.289, 16.475], [5.424, 7.663, 22.814], [4.306, 5.913, 23.119], [2.9, 7.653, 22.633], [8.182, 2.421, 24.577], [8.279, 7.586, 20.474], [0.381, 0.337, 14.117], [4.249, 4.125, 18.897], [1.643, 7.662, 24.218], [1.641, 4.162, 24.225], [8.151, 4.167, 22.62], [6.042, 5.576, 17.088], [5.273, 5.853, 18.888], [8.15, 0.671, 22.62], [6.891, 0.668, 24.202], [4.222, 5.879, 20.981], [0.135, 9.881, 19.178], [8.182, 9.418, 24.57], [2.824, 4.255, 20.502], [2.03, 6.874, 16.349], [8.001, 0.672, 20.538], [2.898, 4.155, 22.641], [0.492, 9.415, 24.646], [4.308, 9.413, 23.111], [7.735, 0.719, 16.268], [1.643, 0.663, 24.22], [5.402, 2.258, 17.045], [0.179, 7.668, 22.824], [9.614, 4.15, 20.08], [5.743, 9.417, 24.632], [8.183, 5.921, 24.572], [1.487, 8.53, 19.704], [8.153, 7.665, 22.617], [2.847, 4.847, 16.005], [6.151, 1.075, 19.741], [5.421, 0.667, 22.817], [8.782, 2.191, 17.22], [5.37, 9.474, 19.355], [0.787, 6.971, 18.118], [9.464, 9.576, 20.942], [2.951, 6.118, 15.881], [4.665, 2.562, 11.426], [6.065, 7.009, 15.043], [8.566, 9.054, 16.932], [1.318, 1.051, 18.976], [8.916, 0.54, 18.712], [6.467, 9.227, 17.607], [3.127, 4.372, 12.57], [2.571, 2.299, 17.675], [4.391, 0.761, 14.899], [7.965, 1.135, 12.705], [1.848, 2.104, 14.405], [4.428, 7.659, 18.935], [8.713, 1.971, 12.993], [1.418, 1.834, 17.971], [9.478, 2.785, 13.306], [5.641, 9.199, 14.977], [0.211, 9.314, 17.299], [1.116, 1.211, 14.248], [3.851, 2.955, 15.608]]}, "structure_after_r2SCAN": {"cell_angstrom": [10.5, 10.5, 30.0], "elements": "O O O O O Si Si O Si Si Si O Si Si O O O Si O Si Si O O Si Si Si O O O O O Si O O O O O O O O Si O O O Si O O O O O O O O Si O O O Si Si O Si Si Si O Si O Si O O O O O Hf O O O Hf O Hf O O O O O O O Hf O O O Hf Hf O O O O Hf O O O O O O Hf Hf O Hf O Hf O O Hf O O Hf Hf O O Hf O Hf O Hf O Hf O Hf O O Hf O Hf O O Hf O O O O O O O Hf Hf Gd O C O Gd Gd O O O O O O O O O C C O O O C Gd", "tags": "1010110000001111001011010011000100110011101000010101110010110100101101102112222212121122122122212121111111122221112221122112111222121212212112111111111111111111111111", "positions_angstrom": [[9.926, 7.29, 10.803], [6.463, 9.793, 5.351], [8.35, 5.787, 12.314], [7.145, 3.904, 5.732], [5.941, 4.455, 11.796], [9.355, 0.737, 9.123], [5.062, 9.721, 6.189], [4.737, 3.018, 6.275], [2.286, 0.317, 6.269], [1.471, 7.931, 7.538], [6.609, 5.971, 8.624], [3.157, 4.156, 8.005], [2.141, 5.425, 11.888], [9.678, 5.778, 11.387], [1.241, 8.127, 9.12], [5.108, 3.517, 14.044], [5.326, 6.929, 8.25], [5.747, 4.28, 6.467], [2.42, 6.873, 12.521], [3.699, 2.698, 7.465], [0.276, 8.598, 10.32], [0.142, 1.392, 17.121], [3.79, 0.089, 5.633], [4.707, 3.7, 12.501], [8.681, 3.822, 6.3], [6.807, 9.943, 8.618], [9.888, 9.902, 9.901], [3.874, 8.35, 11.031], [4.597, 8.189, 6.08], [6.177, 4.528, 8.018], [0.676, 4.201, 8.644], [3.861, 1.86, 10.177], [8.748, 3.639, 7.92], [8.982, 10.395, 5.412], [0.533, 5.213, 12.115], [6.818, 6.186, 10.205], [1.889, 9.407, 6.98], [8.011, 6.479, 7.904], [9.794, 2.143, 9.83], [7.722, 0.707, 9.094], [2.156, 4.112, 9.271], [4.516, 2.015, 8.684], [7.705, 6.117, 16.022], [9.978, 0.842, 7.628], [9.97, 1.032, 6.012], [5.452, 10.163, 7.728], [8.366, 7.775, 5.589], [2.432, 2.681, 10.045], [2.732, 6.909, 7.286], [1.26, 9.045, 11.534], [0.962, 0.732, 5.405], [3.072, 9.304, 13.374], [3.89, 0.26, 10.371], [2.636, 8.397, 12.091], [9.45, 2.54, 5.653], [2.49, 1.681, 7.142], [6.057, 6.768, 12.883], [7.912, 9.303, 5.93], [4.902, 9.6, 10.908], [6.203, 9.301, 9.987], [9.066, 6.73, 6.644], [6.776, 5.842, 11.798], [4.341, 6.862, 6.94], [4.889, 5.607, 6.035], [4.571, 9.784, 13.789], [9.337, 5.275, 5.962], [9.747, 3.638, 9.17], [5.404, 9.983, 12.416], [0.046, 7.358, 6.974], [2.39, 5.356, 10.274], [9.256, 4.71, 10.247], [7.828, 9.237, 7.564], [9.204, 8.519, 22.854], [9.006, 7.199, 18.595], [3.554, 1.638, 20.63], [-0.183, -0.231, 22.574], [6.536, 6.769, 23.945], [5.384, 1.519, 24.384], [3.945, 1.517, 22.864], [2.576, 8.51, 24.326], [3.558, 6.064, 15.24], [0.132, 5.019, 24.39], [9.137, 5.07, 20.744], [5.385, 5.022, 24.384], [0.649, 2.796, 19.841], [8.833, 1.414, 20.722], [6.536, 3.27, 23.95], [2.575, 5.014, 24.338], [3.837, 8.4, 20.682], [-0.182, 3.267, 22.577], [9.202, 1.519, 22.857], [2.72, 6.747, 20.304], [2.539, -0.233, 22.379], [5.065, 3.267, 22.568], [2.576, 1.51, 24.343], [4.071, -0.658, 17.874], [9.203, 5.019, 22.853], [1.849, 5.137, 19.363], [0.133, 1.516, 24.394], [9.448, 4.444, 18.084], [6.699, 8.262, 20.19], [6.82, 5.34, 19.192], [7.884, 2.513, 18.465], [4.259, 1.142, 18.811], [7.712, 4.38, 17.059], [8.145, 2.887, 15.89], [5.557, -0.388, 16.376], [5.066, 6.765, 22.559], [3.947, 5.015, 22.864], [2.542, 6.755, 22.378], [7.823, 1.523, 24.322], [7.992, 6.71, 20.207], [0.233, 0.486, 14.248], [3.909, 3.218, 18.692], [1.284, 6.764, 23.963], [1.283, 3.264, 23.97], [7.792, 3.269, 22.365], [5.589, 4.494, 16.896], [4.939, 4.948, 18.755], [7.792, -0.227, 22.365], [6.533, -0.23, 23.947], [3.923, 4.983, 20.724], [-0.133, 9.016, 18.954], [7.824, 8.52, 24.315], [2.468, 3.36, 20.272], [1.458, 6.313, 15.93], [7.701, -0.251, 20.304], [2.54, 3.257, 22.386], [0.134, 8.517, 24.391], [3.949, 8.515, 22.856], [7.545, -0.112, 16.076], [1.285, -0.235, 23.965], [5.372, 1.505, 17.151], [-0.18, 6.77, 22.569], [9.263, 3.247, 19.86], [5.385, 8.519, 24.377], [7.824, 5.023, 24.317], [1.195, 7.641, 19.47], [7.794, 6.767, 22.362], [2.524, 4.381, 16.291], [5.835, 0.121, 19.607], [5.063, -0.231, 22.562], [8.553, 1.333, 17.025], [5.074, 8.574, 19.102], [0.458, 6.032, 17.886], [9.138, 8.665, 20.703], [2.506, 5.591, 15.799], [4.55, 2.4, 11.532], [5.647, 6.41, 14.943], [8.336, 8.208, 16.643], [1.105, 0.164, 18.744], [8.659, -0.332, 18.501], [6.196, 8.387, 17.358], [3.209, 4.4, 12.532], [2.362, 1.453, 17.48], [4.526, 0.549, 14.826], [7.785, 1.429, 12.39], [2.053, 1.953, 14.396], [4.139, 6.754, 18.691], [8.67, 2.126, 12.698], [1.202, 1.006, 17.777], [9.568, 2.809, 13.013], [5.304, 8.718, 14.817], [-0.038, 8.478, 17.101], [1.143, 1.213, 14.327], [4.12, 2.833, 15.787]]}, "run_times": ["melt and quench of 2 cells with the learned potential PET-MAD, 64 runs (166 atoms): 3,452 to 7,091 s each on 4 vCPUs (AMD EPYC).", "r²SCAN relaxation in VASP, 126 runs (166 atoms): 1,033 to 8,499 s each on 16 vCPUs (AMD EPYC, Intel Xeon).", "HSE06 single point in VASP, 4 runs (166 atoms): 1,476 to 3,916 s each on 16 vCPUs (AMD EPYC)."]}